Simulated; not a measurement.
{"formula": "Cs3Sc3ZrTe8", "space_group": "R-3m", "property": "Bader charges", "method": {"name": "r²SCAN+rVV10, with Bader's analysis of the density", "program": "our DFT code", "known_error": "In our tests on over 100 crystals, our DFT code's and VASP's mean charges of an element differed by 0.01 e in the median, and by about 0.3 e at most, in perchlorates, where our DFT code's match a calculation with all the electrons."}, "notes": ["Sites are numbered by element in the order of the structure's list, and are given only where an element's atoms differ by 0.05 e or more.", "A Bader charge is not an oxidation state: in a salt it's usually smaller, and in an alloy it also counts how the atoms share the space.", "Our own script averages the atoms' charges, and gives any maximum of the density on a bond between two like atoms of a non-metal or metalloid to those atoms.", "The values leave out spin–orbit coupling.", "The remaining notes are on the crystal's structure and ground state.", "Without spin–orbit coupling, a narrow gap in r²SCAN+rVV10 of a compound of Sb, Te, Hg or Tl can be too wide as well as too narrow.", "With spin–orbit coupling a gap in r²SCAN+rVV10 is usually too narrow, so it needn't be nearer the real one than the gap without."], "values": {"mean_charges_e": {"Cs": 0.77, "Sc": 1.71, "Zr": 1.86, "Te": -1.16}, "charges_of_unlike_sites_e": {"Te1": -1.22, "Te2": -1.14}, "mean_basin_volumes_Å3": {"Cs": 38.8, "Sc": 11.9, "Zr": 15.4, "Te": 45.8}}, "structure": {"cell": {"a": 8.436, "c": 26.941}, "sites": [["Cs", "9d", 0.5, 0, 0.5], ["Sc", "9e", 0.5, 0, 0], ["Zr", "3a", 0, 0, 0], ["Te", "6c", 0, 0, 0.2728], ["Te", "18h", 0.1664, 0.8336, 0.6055]], "relaxed_in": "r²SCAN+rVV10", "starting_structure": "a calculated one from the Alexandria database"}, "ground_state": {"method": "r²SCAN+rVV10", "program": "our DFT code", "energy_above_hull_meV_per_atom": 2, "magnetic_order": "none"}, "notes_on_the_results": {"notes": ["The basins leave out 4% of the cell, where the density is under 0.001 electrons per bohr³."]}, "run_times": {"this_property": ["Our DFT code, r²SCAN+rVV10 single point with Bader charges (15 atoms, 108 k-points): 16 s on 16 vCPUs (Intel Xeon)."]}}